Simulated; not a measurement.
{"formula": "LaTaO4", "space_group": "P2_1/c", "property": "point defect", "of": {"defect": "N on O's site", "site": ["O", "4e", 0.332, 0.6662, 0.9479]}, "method": {"name": "HSE06 supercell at one k-point, with the atoms held where r²SCAN left them after a search in PBEsol, and corrected for its size", "program": "VASP 6.6.1, with our DFT code for the band gap and the permittivities, and pydefect 0.10.1 for the correction", "known_error": "Only two deep acceptors' levels were checked, which were 0.06 and 0.13 eV deeper than measured."}, "notes": ["Each charge's spin was chosen at a k-point that splits degenerate levels, and in PBEsol unless another came close there, so a higher one may be the true one. Only the nearest neighbours are listed, so longer bonds may be left out.", "In such a compound of Ta, HSE06's gap may be too wide as well as too narrow, and the levels' depths err with it.", "The remaining notes are on the crystal's structure and ground state.", "In a wide-gap oxide of Ti, V, Nb, Ta, Mo or W, the gap in r²SCAN is typically 0 to 15% below the measured edge of absorption, by our tests."], "caution": "Some of these results are doubtful; see the notes after them.", "values": {"host_band_gap_eV": 5.03, "stable_charges": null, "transition_levels": [{"charges": "+3/+2", "above_valence_band_eV": 2.09, "below_conduction_band_eV": 2.94}, {"charges": "+2/-1", "above_valence_band_eV": null, "below_conduction_band_eV": null}]}, "structure": {"cell": {"a": 7.67, "b": 5.576, "c": 7.822, "beta": 101.4}, "sites": [["La", "4e", 0.1552, 0.2275, 0.4027], ["Ta", "4e", 0.3329, 0.7344, 0.197], ["O", "4e", 0.1183, 0.5171, 0.1686], ["O", "4e", 0.1649, -0.01, 0.1368], ["O", "4e", 0.332, 0.6662, 0.9479], ["O", "4e", 0.4474, 0.083, 0.7894]], "relaxed_in": "r²SCAN", "starting_structure": "a measured one from the Crystallography Open Database"}, "ground_state": {"method": "r²SCAN", "program": "our DFT code", "energy_above_hull_meV_per_atom": 0, "magnetic_order": "none"}, "notes_on_the_results": {"notes": ["Charges from +3 to −1 were calculated, in a supercell of 48 atoms whose images lie 9.5 Å apart. There, at one mean-value k-point, away from Γ, VASP relaxed 19 defect structures with PBEsol, and then, with r²SCAN, the best at each charge that the defect held. A relaxation stops, often at its first step in the second functional, once it is predicted to gain under 4 meV more in the first or 8 meV in the second, and that gain is counted. One that runs out of steps may have up to 50 meV left. The size correction (after Kumagai and Oba) uses a static permittivity of 28 to 120 by axis. Of three sites it is on the one that is lowest at a charge of −1, by 0.13 and 0.33 eV in PBEsol. Its other charges were started only there, and on another site its levels may differ. Of the four sites that O has, only three were calculated.", "VASP then ran HSE06 on five of the defect's structures and on the perfect cell, with the atoms held. Those are the states that were stable in r²SCAN or might become so, and the hybrid hasn't tested any other charge. The valence-band top is the perfect cell's highest level, moved by r²SCAN's step from its k-point to the true top, and the gap of 5.0 eV is HSE06's by our DFT code. These values leave out spin–orbit coupling, which narrows the ground state's gap by 0.05 eV.", "The study in r²SCAN has these doubts. The closed shell at a charge of +1 came out unstable beside a stable open one, from whose structure it wasn't started. So a lower form or spin of it may have been missed, and its energy and levels aren't settled. The hybrid ran only on its structures, so a level beside a charge of +1 isn't settled here either.", "As the Fermi level rises through the gap, the defect's charge seems to go from +3 to +2, then −1. (+3/+2) lies 2.09 eV above the valence-band top and 2.94 eV below the conduction-band bottom. (+2/−1) isn't settled, and came out 2.18 eV above the valence-band top and 2.84 eV below the conduction-band bottom. It takes more than one electron at once (negative U), and there the charge +1 lies 0.57 eV higher and 0 lies 0.37 eV higher.", "Counting from the valence-band top, the study from r²SCAN's energies, in the same gap, has (+3/+2) at 2.05 eV; (+2/−1) at 2.08 eV. Not all of that study's levels are settled.", "At a charge of −1, it has 2 Ta at 1.94 Å and 1 La at 2.55 Å, where O had 2 Ta at 1.98 to 2.04 Å and 1 La at 2.57 Å. At a charge of +2, with one unpaired electron and 85% of the atoms' spin on one N and one O, it has 1 O at 1.34 Å, where O had 2 Ta at 1.98 to 2.04 Å and 1 La at 2.57 Å (of which 1 La is now 2.80 Å away and 2 Ta are now 2.26 to 2.41 Å away), and lies 0.8 Å off the site, and one O atom has moved 1.1 Å towards the defect's site. At a charge of +3, with two unpaired electrons and 87% of the atoms' spin on one N and one O, it has 1 O at 1.26 Å, where O had 2 Ta at 1.98 to 2.04 Å and 1 La at 2.57 Å (of which 1 La is now 2.80 Å away and 2 Ta are now 2.40 to 2.79 Å away), and lies 1.0 Å off the site, and one O atom has moved 0.9 Å towards the defect's site."]}, "run_times": {"this_property": ["Our DFT code, r²SCAN single point (24 atoms, 32 k-points): 9 s on 4 vCPUs (AMD EPYC 9R45).", "Our DFT code, HSE06 single point with band energies (24 atoms, 18 k-points, bands at 5 k-points): 2.4 min on 16 vCPUs (AMD EPYC).", "Our DFT code, r²SCAN single point with band energies (24 atoms, 54 k-points, bands at 4 k-points): 18 s on 4 vCPUs (Intel Xeon Platinum 8488C).", "Our DFT code, r²SCAN DFPT Γ-point phonons, permittivity and Born charges with their ground state (24 atoms, 32 k-points, further k-points of its own for the field's response): 7.3 min on 4 vCPUs (Intel Xeon Platinum 8488C).", "Our DFT code, r²SCAN DFPT Γ-point phonons with their ground state (24 atoms, 120 k-points): 90 s on 16 vCPUs (AMD EPYC).", "pydefect, finite-size charge corrections, 24 runs: 2 to 3 s each on 4 vCPUs, summing to 50 s.", "Its runs, timed or not, include those on the perfect crystal, and the semilocal search for the defect's structures."]}}